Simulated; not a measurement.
{"formula": "ZrNbMn4", "space_group": "C2/m", "property": "magnetic moments under pressure", "method": {"name": "r²SCAN, from cells of slightly less and more volume with the shape and atoms relaxed, at 0 K", "program": "dft", "known_error": "In our tests of r²SCAN on three strongly magnetic metals, the net moment's fall with pressure was within 12% of the measured one in two of them, but three times too small in YFe₂, and in 29 crystals whose d ln m/d ln V was 1 or more, another meta-GGA found no magnetic order in half, and typically differed by a factor of two in the rest."}, "notes": ["r²SCAN can give V, Cr or Mn moments that are too large, or that the real metal lacks, and may then make it far too soft. In one test, on ten metals in which a third or more of the atoms were of those elements and had at least 1 μB, three bulk moduli were 24 to 43% below the measured ones, and the rest within 18%.", "The remaining notes are on the crystal's structure and ground state.", "A non-collinear magnetic order, of which none was calculated, may be lower.", "r²SCAN can give a metal moments that are too large, or that the real one lacks, and can choose the wrong order.", "r²SCAN's large moments on Mn made several metals' volumes over 5% too large in our tests."], "values": {"log_moment_slope_with_log_volume": 1.57, "hydrostatic_bulk_modulus_GPa": 91.5}, "structure": {"cell": {"a": 8.769, "b": 5.199, "c": 8.222, "beta": 90.43}, "sites": [["Zr", "4i", 0.3414, 0, 0.0733], ["Nb", "4i", 0.3454, 0, 0.4361], ["Mn", "2a", 0, 0, 0], ["Mn", "2c", 0, 0, 0.5], ["Mn", "4i", 0.1726, 0, 0.7421], ["Mn", "8j", 0.0888, 0.2528, 0.255]], "relaxed_in": "r²SCAN", "starting_structure": "a calculated one, made by putting other elements into a structure from the Materials Project or the Crystallography Open Database and relaxing it with the learned potential PET-OMat"}, "ground_state": {"method": "r²SCAN", "program": "dft", "energy_above_hull_meV_per_atom": 14, "magnetic_order": "antiferromagnetic"}, "notes_on_the_results": {"notes": ["With 2% less and more volume (steps of 0.02 in ln V), and the shape and atoms relaxed, in the same magnetic order, the pressure changes by +1.92 and −1.74 GPa, which is a bulk modulus of 91.5 GPa. Each 1% of volume changes a by 0.35%, b by 0.36% and c by 0.29%, and the angles too.", "The integral of the spin density's size, which is 2.38 μB per atom, changes by −3.12% when squeezed and by +3.16% when stretched, so d ln m/d ln V is 1.57.", "The remaining notes are on the crystal's structure and ground state.", "The crystal's relaxation began in space group P-3m1 with 12 atoms in the primitive cell, and didn't keep that symmetry."]}, "run_times": {"this_property": ["r²SCAN relaxation in a fixed cell, 7 runs (24 atoms, 240 k-points, spin-polarised): from 73 s (3 steps) to 2.2 min (4 steps) on 16 vCPUs (AMD EPYC), summing to 12 min."]}}